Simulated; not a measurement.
{"material": "amorphous Zr₀.₆Y₀.₄O₁.₈ on 4H-SiC", "family": "amorphous insulators on GaN and silicon carbide", "design": {"channel": "4H-SiC", "host": "Zr", "guest": "Y", "share": 0.4, "nitrogen": 0}, "what": "one periodic stack of amorphous Zr₀.₆Y₀.₄O₁.₈ and 4H-SiC(0001), with two interfaces", "formula": "Y14Zr21C120H24O75Si120", "method": "Quenched from the melt with the learned potential PET-MAD, and partly relaxed in r²SCAN with the channel's inner planes held. The barriers use this stack's line-up, HSE06 edges for the channel, and dielectric-dependent PBE0 edges for the vibrating glass. The channel is two mirrored halves, whose backs are capped with hydrogen and face each other across a gap.", "check_against_measurements": {"summary": "Barriers for holes were compared with 18 photoemission values from three groups, mostly of simple oxides on GaN. A change of insulator within one group's values was 0.63 eV off, against 1.03 eV for predicting no change, but among the metal oxides alone it was hardly better than predicting no change. Barriers for electrons failed the same check (1.6 eV off, no better than no change), and oxynitrides, the interface's own dipole and the other properties are unchecked.", "properties": {"barrier for holes": {"bar": "missed, with an error in a change of 0.63 eV, where 0.5 was allowed and predicting no change gives 1.03", "least_change_taken_as_resolved": "0.65 eV"}}, "failed": {"barrier for electrons": "an error in a change of 1.63 eV, against a bar of 0.50 and 1.60 for predicting no change"}}, "known_limit": "Against 12 measured cases on GaN and SiC, ten of this method's conduction edges were within about 0.8 eV, as often high as low. MgO's was about 3 eV too low, and that of an oxide of Al and Ti 1.5 eV too high. So a change in the barrier for electrons between insulators was no better than predicting none.", "caveats": ["By our own rule, a cell is partly crystallised if its cations' strongest Bragg peak is over half a perfect crystal's. Glassy ones have 0.15 to 0.4 of it, and some lie between.", "The hybrid's gaps of these glasses can miss those of real films by about 2 eV either way. Silica's is 9.9 eV against a measured 8.9 (Afanas'ev and Stesmans, 2000), and MgO's barriers on GaN are 2.3 eV for holes and 0.1 for electrons, against a measured 1.2 and 2.8 (Supardan and colleagues, 2019)."], "quench_ps": 13.8, "partly_crystallised": false, "strongest_bragg_peak_of_the_cations": 0.274, "barriers_ev": {"electrons": 0.353, "holes": 2.2}, "r2scan_gap_at_one_k_point_ev": 2.809, "largest_force_left_ev_angstrom": 0.108, "structure_from_learned_potential": {"lattice_angstrom": [[9.228, 5.328, 0.0], [-9.228, 5.328, 0.0], [0.0, 0.0, 44.357]], "sites_fractional": [["Si", 0.0016, 0.4983, 0.6171], ["Si", 0.1585, 0.8265, 0.6191], ["Si", 0.9997, 0.003, 0.6193], ["Si", 0.1675, 0.3343, 0.6182], ["Si", 0.3344, 0.6697, 0.6175], ["Si", 0.3298, 0.1667, 0.6196], ["Si", 0.4986, 0.4991, 0.6177], ["Si", 0.6656, 0.8339, 0.6181], ["Si", 0.505, 0.0039, 0.6187], ["Si", 0.6652, 0.334, 0.6165], ["Si", 0.8282, 0.6673, 0.6177], ["Si", 0.833, 0.1672, 0.6174], ["C", 0.1656, 0.6664, 0.6034], ["C", 0.3308, 0.9978, 0.6064], ["C", 0.1664, 0.1677, 0.6043], ["C", 0.3328, 0.5011, 0.604], ["C", 0.5002, 0.8362, 0.604], ["C", 0.4968, 0.331, 0.6038], ["C", 0.6636, 0.6659, 0.6034], ["C", 0.8336, 0.0008, 0.604], ["C", 0.6671, 0.1684, 0.6031], ["C", 0.8342, 0.5015, 0.6041], ["C", 0.9973, 0.8342, 0.6046], ["C", 0.001, 0.3328, 0.6036], ["Si", 0.1665, 0.6669, 0.561], ["Si", 0.3327, 0.9995, 0.5621], ["Si", 0.1666, 0.1669, 0.5615], ["Si", 0.3332, 0.5001, 0.5612], ["Si", 0.5001, 0.8341, 0.5613], ["Si", 0.4989, 0.3325, 0.5612], ["Si", 0.6661, 0.6665, 0.5611], ["Si", 0.8336, 0.0001, 0.5614], ["Si", 0.6664, 0.1666, 0.5608], ["Si", 0.8336, 0.5004, 0.5611], ["Si", 0.9995, 0.8338, 0.5615], ["Si", 0.0004, 0.3331, 0.561], ["C", 0.1667, 0.5, 0.547], ["C", 0.3333, 0.8333, 0.547], ["C", 0.1667, 1.0, 0.547], ["C", 0.3333, 0.3333, 0.547], ["C", 0.5, 0.6667, 0.547], ["C", 0.5, 0.1667, 0.547], ["C", 0.6667, 0.5, 0.547], ["C", 0.8333, 0.8333, 0.547], ["C", 0.6667, 1.0, 0.547], ["C", 0.8333, 0.3333, 0.547], ["C", 0.0, 0.6667, 0.547], ["C", 0.0, 0.1667, 0.547], ["Si", 0.1667, 0.5, 0.5043], ["Si", 0.3333, 0.8333, 0.5043], ["Si", 0.1667, 1.0, 0.5043], ["Si", 0.3333, 0.3333, 0.5043], ["Si", 0.5, 0.6667, 0.5043], ["Si", 0.5, 0.1667, 0.5043], ["Si", 0.6667, 0.5, 0.5043], ["Si", 0.8333, 0.8333, 0.5043], ["Si", 0.6667, 1.0, 0.5043], ["Si", 0.8333, 0.3333, 0.5043], ["Si", 0.0, 0.6667, 0.5043], ["Si", 0.0, 0.1667, 0.5043], ["C", 0.1667, 0.6667, 0.4901], ["C", 0.3333, 0.0, 0.4901], ["C", 0.1667, 0.1667, 0.4901], ["C", 0.3333, 0.5, 0.4901], ["C", 0.5, 0.8333, 0.4901], ["C", 0.5, 0.3333, 0.4901], ["C", 0.6667, 0.6667, 0.4901], ["C", 0.8333, 0.0, 0.4901], ["C", 0.6667, 0.1667, 0.4901], ["C", 0.8333, 0.5, 0.4901], ["C", 0.0, 0.8333, 0.4901], ["C", 0.0, 0.3333, 0.4901], ["Si", 0.1667, 0.6667, 0.4475], ["Si", 0.3333, 0.0, 0.4475], ["Si", 0.1667, 0.1667, 0.4475], ["Si", 0.3333, 0.5, 0.4475], ["Si", 0.5, 0.8333, 0.4475], ["Si", 0.5, 0.3333, 0.4475], ["Si", 0.6667, 0.6667, 0.4475], ["Si", 0.8333, 0.0, 0.4475], ["Si", 0.6667, 0.1667, 0.4475], ["Si", 0.8333, 0.5, 0.4475], ["Si", 0.0, 0.8333, 0.4475], ["Si", 0.0, 0.3333, 0.4475], ["C", 1.0, 0.5, 0.4334], ["C", 0.1667, 0.8333, 0.4334], ["C", 0.0, 0.0, 0.4334], ["C", 0.1667, 0.3333, 0.4334], ["C", 0.3333, 0.6667, 0.4334], ["C", 0.3333, 0.1667, 0.4334], ["C", 0.5, 0.5, 0.4334], ["C", 0.6667, 0.8333, 0.4334], ["C", 0.5, 1.0, 0.4334], ["C", 0.6667, 0.3333, 0.4334], ["C", 0.8333, 0.6667, 0.4334], ["C", 0.8333, 0.1667, 0.4334], ["Si", 1.0, 0.5, 0.3908], ["Si", 0.1667, 0.8333, 0.3908], ["Si", 0.0, 0.0, 0.3908], ["Si", 0.1667, 0.3333, 0.3908], ["Si", 0.3333, 0.6667, 0.3908], ["Si", 0.3333, 0.1667, 0.3908], ["Si", 0.5, 0.5, 0.3908], ["Si", 0.6667, 0.8333, 0.3908], ["Si", 0.5, 1.0, 0.3908], ["Si", 0.6667, 0.3333, 0.3908], ["Si", 0.8333, 0.6667, 0.3908], ["Si", 0.8333, 0.1667, 0.3908], ["C", 0.1667, 0.6667, 0.3765], ["C", 0.3333, 0.0, 0.3765], ["C", 0.1667, 0.1667, 0.3765], ["C", 0.3333, 0.5, 0.3765], ["C", 0.5, 0.8333, 0.3765], ["C", 0.5, 0.3333, 0.3765], ["C", 0.6667, 0.6667, 0.3765], ["C", 0.8333, 0.0, 0.3765], ["C", 0.6667, 0.1667, 0.3765], ["C", 0.8333, 0.5, 0.3765], ["C", 0.0, 0.8333, 0.3765], ["C", 0.0, 0.3333, 0.3765], ["H", 0.1667, 0.6667, 0.3524], ["H", 0.3333, 0.0, 0.3524], ["H", 0.1667, 0.1667, 0.3524], ["H", 0.3333, 0.5, 0.3524], ["H", 0.5, 0.8333, 0.3524], ["H", 0.5, 0.3333, 0.3524], ["H", 0.6667, 0.6667, 0.3524], ["H", 0.8333, 0.0, 0.3524], ["H", 0.6667, 0.1667, 0.3524], ["H", 0.8333, 0.5, 0.3524], ["H", 0.0, 0.8333, 0.3524], ["H", 0.0, 0.3333, 0.3524], ["Si", 0.0046, 0.5079, 0.9994], ["Si", 0.1733, 0.8401, 0.9985], ["Si", 0.9983, 0.0014, 0.0], ["Si", 0.1702, 0.3383, 0.9997], ["Si", 0.3335, 0.6681, 0.9992], ["Si", 0.3304, 0.1714, 0.9985], ["Si", 0.5034, 0.5078, 0.9987], ["Si", 0.6685, 0.8435, 0.9995], ["Si", 0.5006, 0.0042, 0.0006], ["Si", 0.6666, 0.3357, 0.0004], ["Si", 0.8359, 0.6676, 0.9997], ["Si", 0.839, 0.1748, 0.0006], ["C", 0.1703, 0.6726, 0.0138], ["C", 0.3354, 0.0069, 0.0135], ["C", 0.1652, 0.1693, 0.0139], ["C", 0.3358, 0.5038, 0.0138], ["C", 0.499, 0.8355, 0.0136], ["C", 0.4986, 0.3378, 0.013], ["C", 0.67, 0.6739, 0.013], ["C", 0.8348, 0.0052, 0.0145], ["C", 0.6685, 0.1688, 0.0145], ["C", 0.8358, 0.5025, 0.0144], ["C", 0.0032, 0.836, 0.013], ["C", 0.0049, 0.3408, 0.0136], ["Si", 0.1673, 0.6678, 0.0565], ["Si", 0.3335, 0.0013, 0.0564], ["Si", 0.1665, 0.1672, 0.0565], ["Si", 0.3338, 0.5006, 0.0565], ["Si", 0.4996, 0.8333, 0.0566], ["Si", 0.4993, 0.3341, 0.0561], ["Si", 0.6672, 0.6678, 0.0562], ["Si", 0.8334, 0.0007, 0.0569], ["Si", 0.6669, 0.1668, 0.0569], ["Si", 0.834, 0.5005, 0.0567], ["Si", 0.0008, 0.8336, 0.0562], ["Si", 0.0009, 0.3348, 0.0566], ["C", 0.1667, 0.5, 0.0708], ["C", 0.3333, 0.8333, 0.0708], ["C", 0.1667, 1.0, 0.0708], ["C", 0.3333, 0.3333, 0.0708], ["C", 0.5, 0.6667, 0.0708], ["C", 0.5, 0.1667, 0.0708], ["C", 0.6667, 0.5, 0.0708], ["C", 0.8333, 0.8333, 0.0708], ["C", 0.6667, 1.0, 0.0708], ["C", 0.8333, 0.3333, 0.0708], ["C", 0.0, 0.6667, 0.0708], ["C", 0.0, 0.1667, 0.0708], ["Si", 0.1667, 0.5, 0.1135], ["Si", 0.3333, 0.8333, 0.1135], ["Si", 0.1667, 1.0, 0.1135], ["Si", 0.3333, 0.3333, 0.1135], ["Si", 0.5, 0.6667, 0.1135], ["Si", 0.5, 0.1667, 0.1135], ["Si", 0.6667, 0.5, 0.1135], ["Si", 0.8333, 0.8333, 0.1135], ["Si", 0.6667, 1.0, 0.1135], ["Si", 0.8333, 0.3333, 0.1135], ["Si", 0.0, 0.6667, 0.1135], ["Si", 0.0, 0.1667, 0.1135], ["C", 0.1667, 0.6667, 0.1277], ["C", 0.3333, 0.0, 0.1277], ["C", 0.1667, 0.1667, 0.1277], ["C", 0.3333, 0.5, 0.1277], ["C", 0.5, 0.8333, 0.1277], ["C", 0.5, 0.3333, 0.1277], ["C", 0.6667, 0.6667, 0.1277], ["C", 0.8333, 0.0, 0.1277], ["C", 0.6667, 0.1667, 0.1277], ["C", 0.8333, 0.5, 0.1277], ["C", 0.0, 0.8333, 0.1277], ["C", 0.0, 0.3333, 0.1277], ["Si", 0.1667, 0.6667, 0.1703], ["Si", 0.3333, 0.0, 0.1703], ["Si", 0.1667, 0.1667, 0.1703], ["Si", 0.3333, 0.5, 0.1703], ["Si", 0.5, 0.8333, 0.1703], ["Si", 0.5, 0.3333, 0.1703], ["Si", 0.6667, 0.6667, 0.1703], ["Si", 0.8333, 0.0, 0.1703], ["Si", 0.6667, 0.1667, 0.1703], ["Si", 0.8333, 0.5, 0.1703], ["Si", 0.0, 0.8333, 0.1703], ["Si", 0.0, 0.3333, 0.1703], ["C", 1.0, 0.5, 0.1844], ["C", 0.1667, 0.8333, 0.1844], ["C", 0.0, 0.0, 0.1844], ["C", 0.1667, 0.3333, 0.1844], ["C", 0.3333, 0.6667, 0.1844], ["C", 0.3333, 0.1667, 0.1844], ["C", 0.5, 0.5, 0.1844], ["C", 0.6667, 0.8333, 0.1844], ["C", 0.5, 1.0, 0.1844], ["C", 0.6667, 0.3333, 0.1844], ["C", 0.8333, 0.6667, 0.1844], ["C", 0.8333, 0.1667, 0.1844], ["Si", 1.0, 0.5, 0.2271], ["Si", 0.1667, 0.8333, 0.2271], ["Si", 0.0, 0.0, 0.2271], ["Si", 0.1667, 0.3333, 0.2271], ["Si", 0.3333, 0.6667, 0.2271], ["Si", 0.3333, 0.1667, 0.2271], ["Si", 0.5, 0.5, 0.2271], ["Si", 0.6667, 0.8333, 0.2271], ["Si", 0.5, 1.0, 0.2271], ["Si", 0.6667, 0.3333, 0.2271], ["Si", 0.8333, 0.6667, 0.2271], ["Si", 0.8333, 0.1667, 0.2271], ["C", 0.1667, 0.6667, 0.2413], ["C", 0.3333, 0.0, 0.2413], ["C", 0.1667, 0.1667, 0.2413], ["C", 0.3333, 0.5, 0.2413], ["C", 0.5, 0.8333, 0.2413], ["C", 0.5, 0.3333, 0.2413], ["C", 0.6667, 0.6667, 0.2413], ["C", 0.8333, 0.0, 0.2413], ["C", 0.6667, 0.1667, 0.2413], ["C", 0.8333, 0.5, 0.2413], ["C", 0.0, 0.8333, 0.2413], ["C", 0.0, 0.3333, 0.2413], ["H", 0.1667, 0.6667, 0.2654], ["H", 0.3333, 0.0, 0.2654], ["H", 0.1667, 0.1667, 0.2654], ["H", 0.3333, 0.5, 0.2654], ["H", 0.5, 0.8333, 0.2654], ["H", 0.5, 0.3333, 0.2654], ["H", 0.6667, 0.6667, 0.2654], ["H", 0.8333, 0.0, 0.2654], ["H", 0.6667, 0.1667, 0.2654], ["H", 0.8333, 0.5, 0.2654], ["H", 0.0, 0.8333, 0.2654], ["H", 0.0, 0.3333, 0.2654], ["O", 0.6667, 0.333, 0.9646], ["O", 0.5081, 0.6636, 0.9044], ["O", 0.3095, 0.1523, 0.8246], ["Y", 0.9754, 0.4074, 0.7467], ["Zr", 0.7006, 0.2015, 0.6833], ["Zr", 0.1963, 0.5198, 0.684], ["O", 0.3443, 0.8447, 0.9035], ["O", 0.8239, 0.2161, 0.7179], ["Y", 0.2612, 0.5723, 0.8124], ["Y", 0.624, 0.623, 0.8655], ["Zr", 0.9441, 0.6156, 0.6834], ["O", 0.4983, 0.3996, 0.8479], ["O", 0.3235, 0.6544, 0.9616], ["O", 0.9886, 0.1829, 0.9016], ["O", 0.4984, 0.4877, 0.6544], ["O", 0.3364, 0.2959, 0.7748], ["O", 0.7037, 0.8702, 0.8412], ["O", 0.3268, 0.6669, 0.6543], ["O", 0.8361, 0.8304, 0.8926], ["Zr", 0.7421, 0.5636, 0.7482], ["Zr", 0.1772, 0.6879, 0.9314], ["O", 0.384, 0.9427, 0.7307], ["O", 0.6645, 0.3366, 0.6539], ["Y", 0.0218, 0.9149, 0.7471], ["Y", 0.0277, 0.8249, 0.8737], ["Y", 0.3263, 0.9742, 0.6829], ["O", 0.3569, 0.3164, 0.713], ["O", 0.6713, 0.8661, 0.9623], ["O", 0.711, 0.3439, 0.825], ["O", 0.8474, 0.1818, 0.9635], ["O", 0.1895, 0.3468, 0.8432], ["O", 0.1582, 0.4088, 0.7746], ["Zr", 0.4853, 0.8393, 0.872], ["Zr", 0.1167, 0.1562, 0.9337], ["Y", 0.3767, 0.0599, 0.9266], ["O", 0.8277, 0.177, 0.654], ["O", 0.8348, 0.6503, 0.8475], ["O", 0.2036, 0.0445, 0.7136], ["Zr", 0.1336, 0.1654, 0.6892], ["Y", 0.6382, 0.3216, 0.8755], ["O", 0.503, 0.0037, 0.9631], ["O", 0.9907, 0.0025, 0.963], ["O", 0.1957, 0.846, 0.9615], ["O", 0.8395, 0.2226, 0.7757], ["O", 0.7726, 0.4442, 0.7053], ["Zr", 0.5466, 0.3964, 0.6881], ["O", 0.0167, 0.6808, 0.9094], ["O", 0.1814, 0.5195, 0.9061], ["O", 0.4366, 0.6688, 0.8448], ["Zr", 0.5164, 0.3309, 0.8041], ["O", 0.016, 0.5256, 0.9623], ["O", 0.9178, 0.5617, 0.7716], ["O", 0.954, 0.0409, 0.7762], ["O", 0.0421, 0.5025, 0.8343], ["Zr", 0.2717, 0.2096, 0.8675], ["O", 0.316, 0.7818, 0.7865], ["Zr", 0.3241, 0.4456, 0.745], ["O", 0.0825, 0.582, 0.7101], ["O", 0.2944, 0.3275, 0.9074], ["O", 0.8221, 0.6653, 0.655], ["O", 0.3086, 0.1642, 0.9614], ["Zr", 0.6811, 0.0604, 0.9371], ["O", 0.3509, 0.624, 0.7192], ["O", 0.6746, 0.5146, 0.9032], ["Y", 0.7525, 0.8069, 0.6936], ["O", 0.4939, 0.1314, 0.7876], ["O", 0.3198, 0.1648, 0.6573], ["O", 0.1631, 0.0381, 0.9044], ["Zr", 0.4479, 0.8099, 0.7472], ["Zr", 0.2996, 0.942, 0.8094], ["O", 0.8686, 0.391, 0.8889], ["O", 0.6663, 0.8332, 0.6541], ["O", 0.8665, 0.185, 0.8469], ["O", 0.6719, 0.9623, 0.8968], ["Y", 0.658, 0.7571, 0.797], ["O", 0.6214, 0.1808, 0.9152], ["O", 0.1341, 0.3453, 0.7151], ["O", 0.0519, 0.0433, 0.8505], ["O", 0.1402, 0.8065, 0.6565], ["O", 0.117, 0.7958, 0.8296], ["O", 0.0129, 0.4987, 0.6545], ["O", 0.513, 0.187, 0.7035], ["O", 0.7812, 0.7703, 0.7574], ["Zr", 0.0251, 0.3686, 0.8723], ["O", 0.4752, 0.9669, 0.8399], ["O", 0.5047, 0.5286, 0.9615], ["O", 0.5222, 0.0244, 0.6562], ["O", 0.4452, 0.622, 0.7744], ["Y", 0.1304, 0.1909, 0.804], ["O", 0.9429, 0.0273, 0.7147], ["Zr", 0.8619, 0.0134, 0.8694], ["Zr", 0.3474, 0.5094, 0.9302], ["Y", 0.6882, 0.1213, 0.8121], ["O", 0.5805, 0.3552, 0.7547], ["O", 0.1688, 0.3377, 0.6561], ["Y", 0.7112, 0.7206, 0.9336], ["O", 0.1814, 0.3403, 0.9621], ["O", 0.6716, 0.5515, 0.796], ["O", 0.6295, 0.9349, 0.7778], ["O", 0.4151, 0.157, 0.8812], ["O", 0.9203, 0.7345, 0.7147], ["O", 0.0091, 0.0176, 0.6563], ["O", 0.613, 0.5764, 0.7136], ["Y", 0.8229, 0.4731, 0.9327], ["Zr", 0.3959, 0.1493, 0.7452], ["O", 0.2179, 0.9983, 0.7733], ["Zr", 0.8066, 0.0544, 0.7474], ["Zr", 0.8966, 0.5552, 0.8182], ["O", 0.6366, 0.9012, 0.7206], ["O", 0.8316, 0.6573, 0.9628]]}, "structure_after_r2scan": {"lattice_angstrom": [[9.228, 5.328, 0.0], [-9.228, 5.328, 0.0], [0.0, 0.0, 44.357]], "sites_fractional": [["Si", 0.0015, 0.4959, 0.6168], ["Si", 0.157, 0.8231, 0.6191], ["Si", 0.999, 0.0005, 0.6189], ["Si", 0.1666, 0.3311, 0.6181], ["Si", 0.3332, 0.6667, 0.618], ["Si", 0.3292, 0.164, 0.6197], ["Si", 0.4985, 0.4969, 0.6181], ["Si", 0.6655, 0.8319, 0.6183], ["Si", 0.5043, 0.001, 0.6185], ["Si", 0.6642, 0.3312, 0.6165], ["Si", 0.8281, 0.6651, 0.6179], ["Si", 0.8325, 0.1655, 0.6173], ["C", 0.1655, 0.6643, 0.6034], ["C", 0.33, 0.9953, 0.6064], ["C", 0.1662, 0.1655, 0.6042], ["C", 0.3326, 0.4988, 0.6043], ["C", 0.4994, 0.8332, 0.6042], ["C", 0.4963, 0.3292, 0.6039], ["C", 0.6634, 0.6639, 0.6036], ["C", 0.833, 0.9991, 0.604], ["C", 0.6663, 0.1662, 0.603], ["C", 0.8335, 0.4992, 0.6042], ["C", 0.9966, 0.832, 0.6045], ["C", 0.0006, 0.3305, 0.6034], ["Si", 0.1666, 0.6665, 0.561], ["Si", 0.3325, 0.9989, 0.5621], ["Si", 0.1667, 0.1666, 0.5614], ["Si", 0.3332, 0.4998, 0.5614], ["Si", 0.4998, 0.8334, 0.5614], ["Si", 0.4987, 0.3322, 0.5612], ["Si", 0.666, 0.6662, 0.5612], ["Si", 0.8335, 0.9998, 0.5614], ["Si", 0.6663, 0.1662, 0.5608], ["Si", 0.8335, 0.5001, 0.5612], ["Si", 0.9993, 0.8332, 0.5615], ["Si", 0.0003, 0.3327, 0.5609], ["C", 0.1667, 0.5, 0.547], ["C", 0.3333, 0.8333, 0.547], ["C", 0.1667, 1.0, 0.547], ["C", 0.3333, 0.3333, 0.547], ["C", 0.5, 0.6667, 0.547], ["C", 0.5, 0.1667, 0.547], ["C", 0.6667, 0.5, 0.547], ["C", 0.8333, 0.8333, 0.547], ["C", 0.6667, 1.0, 0.547], ["C", 0.8333, 0.3333, 0.547], ["C", 0.0, 0.6667, 0.547], ["C", 0.0, 0.1667, 0.547], ["Si", 0.1667, 0.5, 0.5043], ["Si", 0.3333, 0.8333, 0.5043], ["Si", 0.1667, 1.0, 0.5043], ["Si", 0.3333, 0.3333, 0.5043], ["Si", 0.5, 0.6667, 0.5043], ["Si", 0.5, 0.1667, 0.5043], ["Si", 0.6667, 0.5, 0.5043], ["Si", 0.8333, 0.8333, 0.5043], ["Si", 0.6667, 1.0, 0.5043], ["Si", 0.8333, 0.3333, 0.5043], ["Si", 0.0, 0.6667, 0.5043], ["Si", 0.0, 0.1667, 0.5043], ["C", 0.1667, 0.6667, 0.4901], ["C", 0.3333, 0.0, 0.4901], ["C", 0.1667, 0.1667, 0.4901], ["C", 0.3333, 0.5, 0.4901], ["C", 0.5, 0.8333, 0.4901], ["C", 0.5, 0.3333, 0.4901], ["C", 0.6667, 0.6667, 0.4901], ["C", 0.8333, 0.0, 0.4901], ["C", 0.6667, 0.1667, 0.4901], ["C", 0.8333, 0.5, 0.4901], ["C", 0.0, 0.8333, 0.4901], ["C", 0.0, 0.3333, 0.4901], ["Si", 0.1667, 0.6667, 0.4475], ["Si", 0.3333, 0.0, 0.4475], ["Si", 0.1667, 0.1667, 0.4475], ["Si", 0.3333, 0.5, 0.4475], ["Si", 0.5, 0.8333, 0.4475], ["Si", 0.5, 0.3333, 0.4475], ["Si", 0.6667, 0.6667, 0.4475], ["Si", 0.8333, 0.0, 0.4475], ["Si", 0.6667, 0.1667, 0.4475], ["Si", 0.8333, 0.5, 0.4475], ["Si", 0.0, 0.8333, 0.4475], ["Si", 0.0, 0.3333, 0.4475], ["C", 1.0, 0.5, 0.4334], ["C", 0.1667, 0.8333, 0.4334], ["C", 0.0, 0.0, 0.4334], ["C", 0.1667, 0.3333, 0.4334], ["C", 0.3333, 0.6667, 0.4334], ["C", 0.3333, 0.1667, 0.4334], ["C", 0.5, 0.5, 0.4334], ["C", 0.6667, 0.8333, 0.4334], ["C", 0.5, 1.0, 0.4334], ["C", 0.6667, 0.3333, 0.4334], ["C", 0.8333, 0.6667, 0.4334], ["C", 0.8333, 0.1667, 0.4334], ["Si", 1.0, 0.5, 0.3908], ["Si", 0.1667, 0.8333, 0.3908], ["Si", 0.0, 0.0, 0.3908], ["Si", 0.1667, 0.3333, 0.3908], ["Si", 0.3333, 0.6667, 0.3908], ["Si", 0.3333, 0.1667, 0.3908], ["Si", 0.5, 0.5, 0.3908], ["Si", 0.6667, 0.8333, 0.3908], ["Si", 0.5, 1.0, 0.3908], ["Si", 0.6667, 0.3333, 0.3908], ["Si", 0.8333, 0.6667, 0.3908], ["Si", 0.8333, 0.1667, 0.3908], ["C", 0.1667, 0.6667, 0.3765], ["C", 0.3333, 0.0, 0.3765], ["C", 0.1667, 0.1667, 0.3765], ["C", 0.3333, 0.5, 0.3765], ["C", 0.5, 0.8333, 0.3765], ["C", 0.5, 0.3333, 0.3765], ["C", 0.6667, 0.6667, 0.3765], ["C", 0.8333, 0.0, 0.3765], ["C", 0.6667, 0.1667, 0.3765], ["C", 0.8333, 0.5, 0.3765], ["C", 0.0, 0.8333, 0.3765], ["C", 0.0, 0.3333, 0.3765], ["H", 0.1667, 0.6667, 0.3524], ["H", 0.3333, 0.0, 0.3524], ["H", 0.1667, 0.1667, 0.3524], ["H", 0.3333, 0.5, 0.3524], ["H", 0.5, 0.8333, 0.3524], ["H", 0.5, 0.3333, 0.3524], ["H", 0.6667, 0.6667, 0.3524], ["H", 0.8333, 0.0, 0.3524], ["H", 0.6667, 0.1667, 0.3524], ["H", 0.8333, 0.5, 0.3524], ["H", 0.0, 0.8333, 0.3524], ["H", 0.0, 0.3333, 0.3524], ["Si", 0.0033, 0.5045, 0.9996], ["Si", 0.1726, 0.8367, 0.9986], ["Si", 0.9968, 0.9981, 0.0002], ["Si", 0.169, 0.3347, 0.9998], ["Si", 0.3325, 0.6647, 0.9993], ["Si", 0.3295, 0.1676, 0.9986], ["Si", 0.5025, 0.5046, 0.9989], ["Si", 0.6676, 0.8401, 0.9999], ["Si", 0.5002, 0.0013, 0.0009], ["Si", 0.6655, 0.3325, 0.0003], ["Si", 0.8348, 0.6644, 0.9996], ["Si", 0.8374, 0.1715, 0.0008], ["C", 0.1694, 0.6695, 0.0138], ["C", 0.3346, 0.0038, 0.0136], ["C", 0.1644, 0.1663, 0.0139], ["C", 0.3348, 0.5007, 0.0138], ["C", 0.4981, 0.8326, 0.0137], ["C", 0.498, 0.335, 0.0129], ["C", 0.6693, 0.671, 0.013], ["C", 0.8338, 0.0026, 0.0146], ["C", 0.6677, 0.1667, 0.0146], ["C", 0.8345, 0.4997, 0.0143], ["C", 0.0024, 0.8331, 0.0128], ["C", 0.0039, 0.3377, 0.0136], ["Si", 0.1672, 0.6674, 0.0564], ["Si", 0.3334, 0.0009, 0.0564], ["Si", 0.1664, 0.1667, 0.0565], ["Si", 0.3336, 0.5, 0.0565], ["Si", 0.4994, 0.8328, 0.0566], ["Si", 0.4991, 0.3336, 0.0561], ["Si", 0.6671, 0.6675, 0.0562], ["Si", 0.8333, 0.0003, 0.0569], ["Si", 0.6668, 0.1666, 0.0569], ["Si", 0.8338, 0.5, 0.0566], ["Si", 0.0007, 0.8331, 0.0562], ["Si", 0.0008, 0.3343, 0.0565], ["C", 0.1667, 0.5, 0.0708], ["C", 0.3333, 0.8333, 0.0708], ["C", 0.1667, 1.0, 0.0708], ["C", 0.3333, 0.3333, 0.0708], ["C", 0.5, 0.6667, 0.0708], ["C", 0.5, 0.1667, 0.0708], ["C", 0.6667, 0.5, 0.0708], ["C", 0.8333, 0.8333, 0.0708], ["C", 0.6667, 1.0, 0.0708], ["C", 0.8333, 0.3333, 0.0708], ["C", 0.0, 0.6667, 0.0708], ["C", 0.0, 0.1667, 0.0708], ["Si", 0.1667, 0.5, 0.1135], ["Si", 0.3333, 0.8333, 0.1135], ["Si", 0.1667, 1.0, 0.1135], ["Si", 0.3333, 0.3333, 0.1135], ["Si", 0.5, 0.6667, 0.1135], ["Si", 0.5, 0.1667, 0.1135], ["Si", 0.6667, 0.5, 0.1135], ["Si", 0.8333, 0.8333, 0.1135], ["Si", 0.6667, 1.0, 0.1135], ["Si", 0.8333, 0.3333, 0.1135], ["Si", 0.0, 0.6667, 0.1135], ["Si", 0.0, 0.1667, 0.1135], ["C", 0.1667, 0.6667, 0.1277], ["C", 0.3333, 0.0, 0.1277], ["C", 0.1667, 0.1667, 0.1277], ["C", 0.3333, 0.5, 0.1277], ["C", 0.5, 0.8333, 0.1277], ["C", 0.5, 0.3333, 0.1277], ["C", 0.6667, 0.6667, 0.1277], ["C", 0.8333, 0.0, 0.1277], ["C", 0.6667, 0.1667, 0.1277], ["C", 0.8333, 0.5, 0.1277], ["C", 0.0, 0.8333, 0.1277], ["C", 0.0, 0.3333, 0.1277], ["Si", 0.1667, 0.6667, 0.1703], ["Si", 0.3333, 0.0, 0.1703], ["Si", 0.1667, 0.1667, 0.1703], ["Si", 0.3333, 0.5, 0.1703], ["Si", 0.5, 0.8333, 0.1703], ["Si", 0.5, 0.3333, 0.1703], ["Si", 0.6667, 0.6667, 0.1703], ["Si", 0.8333, 0.0, 0.1703], ["Si", 0.6667, 0.1667, 0.1703], ["Si", 0.8333, 0.5, 0.1703], ["Si", 0.0, 0.8333, 0.1703], ["Si", 0.0, 0.3333, 0.1703], ["C", 1.0, 0.5, 0.1844], ["C", 0.1667, 0.8333, 0.1844], ["C", 0.0, 0.0, 0.1844], ["C", 0.1667, 0.3333, 0.1844], ["C", 0.3333, 0.6667, 0.1844], ["C", 0.3333, 0.1667, 0.1844], ["C", 0.5, 0.5, 0.1844], ["C", 0.6667, 0.8333, 0.1844], ["C", 0.5, 1.0, 0.1844], ["C", 0.6667, 0.3333, 0.1844], ["C", 0.8333, 0.6667, 0.1844], ["C", 0.8333, 0.1667, 0.1844], ["Si", 1.0, 0.5, 0.2271], ["Si", 0.1667, 0.8333, 0.2271], ["Si", 0.0, 0.0, 0.2271], ["Si", 0.1667, 0.3333, 0.2271], ["Si", 0.3333, 0.6667, 0.2271], ["Si", 0.3333, 0.1667, 0.2271], ["Si", 0.5, 0.5, 0.2271], ["Si", 0.6667, 0.8333, 0.2271], ["Si", 0.5, 1.0, 0.2271], ["Si", 0.6667, 0.3333, 0.2271], ["Si", 0.8333, 0.6667, 0.2271], ["Si", 0.8333, 0.1667, 0.2271], ["C", 0.1667, 0.6667, 0.2413], ["C", 0.3333, 0.0, 0.2413], ["C", 0.1667, 0.1667, 0.2413], ["C", 0.3333, 0.5, 0.2413], ["C", 0.5, 0.8333, 0.2413], ["C", 0.5, 0.3333, 0.2413], ["C", 0.6667, 0.6667, 0.2413], ["C", 0.8333, 0.0, 0.2413], ["C", 0.6667, 0.1667, 0.2413], ["C", 0.8333, 0.5, 0.2413], ["C", 0.0, 0.8333, 0.2413], ["C", 0.0, 0.3333, 0.2413], ["H", 0.1667, 0.6667, 0.2654], ["H", 0.3333, 0.0, 0.2654], ["H", 0.1667, 0.1667, 0.2654], ["H", 0.3333, 0.5, 0.2654], ["H", 0.5, 0.8333, 0.2654], ["H", 0.5, 0.3333, 0.2654], ["H", 0.6667, 0.6667, 0.2654], ["H", 0.8333, 0.0, 0.2654], ["H", 0.6667, 0.1667, 0.2654], ["H", 0.8333, 0.5, 0.2654], ["H", 0.0, 0.8333, 0.2654], ["H", 0.0, 0.3333, 0.2654], ["O", 0.6645, 0.3265, 0.9644], ["O", 0.5059, 0.6526, 0.9043], ["O", 0.3061, 0.1387, 0.8246], ["Y", 0.9688, 0.3868, 0.7467], ["Zr", 0.6974, 0.1925, 0.6832], ["Zr", 0.1929, 0.5086, 0.6837], ["O", 0.3454, 0.8342, 0.9041], ["O", 0.8131, 0.1948, 0.7184], ["Y", 0.2568, 0.5581, 0.8127], ["Y", 0.6205, 0.6056, 0.8662], ["Zr", 0.9393, 0.6021, 0.6834], ["O", 0.4956, 0.3836, 0.8481], ["O", 0.322, 0.6478, 0.9617], ["O", 0.986, 0.1718, 0.9018], ["O", 0.4988, 0.4846, 0.6549], ["O", 0.3316, 0.2787, 0.7747], ["O", 0.7017, 0.868, 0.8407], ["O", 0.3236, 0.6617, 0.6549], ["O", 0.8294, 0.8142, 0.8916], ["Zr", 0.7372, 0.5475, 0.7487], ["Zr", 0.1757, 0.6796, 0.9318], ["O", 0.3839, 0.9279, 0.7299], ["O", 0.6608, 0.3295, 0.6538], ["Y", 0.02, 0.8989, 0.7472], ["Y", 0.0246, 0.8122, 0.8734], ["Y", 0.324, 0.9632, 0.6825], ["O", 0.3521, 0.3034, 0.7129], ["O", 0.67, 0.8601, 0.9626], ["O", 0.7048, 0.3231, 0.8254], ["O", 0.8439, 0.1765, 0.9635], ["O", 0.1879, 0.3362, 0.8434], ["O", 0.1534, 0.3935, 0.7751], ["Zr", 0.4852, 0.8263, 0.8725], ["Zr", 0.1158, 0.1471, 0.9342], ["Y", 0.3733, 0.0488, 0.9273], ["O", 0.8283, 0.176, 0.6539], ["O", 0.8319, 0.6386, 0.8461], ["O", 0.2007, 0.0309, 0.7133], ["Zr", 0.1308, 0.1536, 0.6891], ["Y", 0.6325, 0.3039, 0.8758], ["O", 0.5027, 0.9995, 0.9635], ["O", 0.9869, 0.9961, 0.9632], ["O", 0.1954, 0.8402, 0.9615], ["O", 0.8368, 0.2025, 0.7761], ["O", 0.7669, 0.4279, 0.7047], ["Zr", 0.5407, 0.3837, 0.6878], ["O", 0.0147, 0.6712, 0.9096], ["O", 0.1784, 0.5095, 0.9065], ["O", 0.4386, 0.6559, 0.8443], ["Zr", 0.5098, 0.3115, 0.804], ["O", 0.0142, 0.5199, 0.9625], ["O", 0.9095, 0.5378, 0.772], ["O", 0.9563, 0.029, 0.7755], ["O", 0.0384, 0.4902, 0.8346], ["Zr", 0.2682, 0.1969, 0.8677], ["O", 0.3149, 0.767, 0.7869], ["Zr", 0.3185, 0.4292, 0.7451], ["O", 0.0744, 0.5645, 0.7102], ["O", 0.2928, 0.3178, 0.9075], ["O", 0.822, 0.6608, 0.6553], ["O", 0.3059, 0.1564, 0.9615], ["Zr", 0.6789, 0.0504, 0.9377], ["O", 0.343, 0.6071, 0.7195], ["O", 0.6701, 0.4999, 0.9032], ["Y", 0.7494, 0.7913, 0.6927], ["O", 0.4928, 0.1157, 0.7877], ["O", 0.3195, 0.1601, 0.6574], ["O", 0.158, 0.0261, 0.9051], ["Zr", 0.4442, 0.7926, 0.7473], ["Zr", 0.3, 0.9289, 0.8096], ["O", 0.8656, 0.3802, 0.889], ["O", 0.6671, 0.8315, 0.6542], ["O", 0.8664, 0.1748, 0.8473], ["O", 0.6707, 0.9503, 0.8975], ["Y", 0.6497, 0.7379, 0.798], ["O", 0.6171, 0.1678, 0.9151], ["O", 0.128, 0.3299, 0.715], ["O", 0.0495, 0.0319, 0.8509], ["O", 0.1368, 0.7997, 0.6564], ["O", 0.1257, 0.7907, 0.8316], ["O", 0.0128, 0.4934, 0.6542], ["O", 0.5082, 0.1744, 0.7031], ["O", 0.7819, 0.7544, 0.7597], ["Zr", 0.0228, 0.3578, 0.8728], ["O", 0.4742, 0.9551, 0.8407], ["O", 0.5039, 0.524, 0.9616], ["O", 0.5211, 0.0185, 0.6559], ["O", 0.4407, 0.6052, 0.7744], ["Y", 0.1261, 0.178, 0.8044], ["O", 0.9384, 0.0093, 0.7144], ["Zr", 0.8594, 0.0025, 0.8698], ["Zr", 0.3445, 0.4989, 0.9306], ["Y", 0.6856, 0.1003, 0.8125], ["O", 0.5769, 0.3365, 0.7546], ["O", 0.1671, 0.3304, 0.656], ["Y", 0.7089, 0.7148, 0.9338], ["O", 0.1804, 0.3338, 0.9621], ["O", 0.6643, 0.5305, 0.7962], ["O", 0.6255, 0.9168, 0.778], ["O", 0.4086, 0.1418, 0.8816], ["O", 0.9134, 0.7162, 0.7155], ["O", 0.0086, 0.0123, 0.6559], ["O", 0.6092, 0.5615, 0.7144], ["Y", 0.8216, 0.4652, 0.9328], ["Zr", 0.3942, 0.1332, 0.745], ["O", 0.2172, 0.98, 0.7728], ["Zr", 0.8024, 0.0342, 0.7474], ["Zr", 0.8831, 0.5293, 0.8182], ["O", 0.6323, 0.876, 0.7214], ["O", 0.8288, 0.6514, 0.9627]]}, "definitions": "The barrier for holes is the channel's valence edge less the insulator's, and that for electrons is the insulator's conduction edge less the channel's. By our own rule, the glass's valence edge passes over one filled level for every 20 anions, which in oxides usually puts it 0.2 to 0.7 eV under the highest, and with nitrogen can put it further. Its conduction edge passes over up to as many empty levels that are spread over fewer than ten atoms.", "run_times": ["r²SCAN and HSE06 on the channel's crystal (8 atoms): 8 s on 16 vCPUs (Intel Xeon).", "melt, quench and vibrations of the glass with PET-MAD, 6 runs (98 atoms): 1,517 to 1,562 s each on 4 vCPUs (AMD EPYC).", "r²SCAN relaxation of the glass in the DFT code, 6 runs (98 atoms): 111 to 409 s each on 16 vCPUs (AMD EPYC).", "levels of the glass in the DFT code, once with HSE06 and twice with dielectric-dependent PBE0, 6 runs (98 atoms): 197 to 481 s each on 16 vCPUs (AMD EPYC, Intel Xeon).", "melt and quench of the insulator on the channel with PET-MAD, 10 runs (278 atoms): 1,093 to 1,462 s each on 16 vCPUs (AMD EPYC).", "r²SCAN relaxation of the stack in the DFT code, 10 runs (374 atoms): 188 to 637 s each on 16 vCPUs (AMD EPYC, Intel Xeon)."]}